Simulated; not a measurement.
{"material": "amorphous SiO₂/largely crystalline HfO₂ with an oxide layer of 50% Ce and 50% Zr", "family": "dipole layers between amorphous silica and largely crystalline hafnia", "design": {"dopant": "Ce", "codopant": "Zr", "share": 50}, "added_cations_1e14_per_cm2": {"Ce": 3.63, "Zr": 3.63}, "method": "Learned potentials made this structure. NEP89 quenched the two films, and PET-MAD relaxed them, and then, with every mass set to 25 u, melted the middle of the stack at 5000 K, held it at 3200 K for 4.5 ps, cooled it to 1400 K in 9 ps and then to 100 K, and relaxed it. r²SCAN at 500 eV (PAW, Γ point, dipole correction) then relaxed it for up to 12 steps, towards 0.12 eV/Å. Atoms tagged 0 stayed where the potentials put them, and those tagged 2 moved as one body. The undoped stacks' and crystalline oxides' values were calculated beforehand in the DFT code, with the same PAW files. A threshold shift is the vacuum step of a blank, which is the same stack with a layer of HfO₂, less this stack's.", "check_against_measurements": "This method missed its check: for six elements, differences between mean shifts were 0.32 V off, where 0.25 was allowed and predicting no change gives 0.44. That supports a large change's direction, and not its size. The other quantities are unchecked. No measured shift was compared for Ce. No measured shift was compared for Zr.", "limits": "There is no silicon channel, gate metal or fixed charge, and the layer was put at the interface by hand. The potentials have no explicit long-range electrostatics. PET-MAD's energies favour large dipoles more than r²SCAN's do, so it probably exaggerates differences between layers. The slab's free faces can set its gap. The melt's height is fixed by an assumed volume for each oxide, which the added thickness mostly repeats.", "note": "This is one small glass. Its step scatters from glass to glass by 0.6 to 1.2 V, depending on the layer, so only the mean of many is a prediction. A state's shares are as the DFT code divides it among the atoms, and another division would give other shares.", "zero_of_the_shifts": "The blank only adds HfO₂ to HfO₂, which should shift nothing, yet its vacuum step lies 0.26 ± 0.05 V from that of the stack with no layer, for an unknown cause. So the zero of these shifts is unsure by about that much, and those from the blank were mostly more negative than the measured ones.", "threshold_shift_of_all_cells_V": {"mean": -0.404, "standard_error": 0.06, "cells": 124, "mean_from_the_stack_with_no_layer": -0.144}, "r2SCAN": {"vacuum_step_hafnia_less_silica_eV": -0.717, "slab_gap_eV": 0.875, "highest_filled_state_shares": {"O": 0.94, "Si": 0.0, "Hf": 0.05, "Ce": 0.01, "Zr": 0.0}, "lowest_empty_state_shares": {"O": 0.04, "Si": 0.0, "Hf": 0.0, "Ce": 0.96, "Zr": 0.0}, "threshold_shift_V": -1.123, "largest_force_left_eV_per_angstrom": 0.062, "dopants": {"Ce": {"effective_coordination_number": 5.37, "oxygen_bond_angstrom": 2.256, "share_of_its_oxygens_on_Si": 0.43, "share_of_its_oxygens_on_Hf": 0.57}, "Zr": {"effective_coordination_number": 4.89, "oxygen_bond_angstrom": 2.059, "share_of_its_oxygens_on_Si": 0.67, "share_of_its_oxygens_on_Hf": 0.39}}, "Si_O_Si_bridges": 36, "oxygens_on_one_Si": 24, "O_O_bonds": 0}, "structure_from_the_learned_potentials": {"cell_angstrom": [10.5, 10.5, 30.0], "elements": "O Si O Si O O Si Si O Si O Si O O O O Si O O O O Si Si O O O Si O O O O O Si O O O O Si O O O O Si O O Si Si Si O O O Si O O Si O O O O O O Si Si O O O O O Si Si Si Si O Hf O O Hf O O O Hf Hf O O O Hf O Hf O Hf O O Hf O O O O Hf O O O O O Hf Hf O O Hf Hf O O Hf Hf O Hf O O Hf O O O O O O O O Hf O Hf O Hf O O O O O O Hf O O O Hf Hf Hf Ce O O O Zr O Zr O O Ce O O Ce Zr O Ce O O Zr O O O O O", "tags": "001110000111110001010111100110010101011101101011111100110110000000000011112222222112121111212222121111112121222222222121111222211122121211112111111111111111111111111111", "positions_angstrom": [[10.264, 2.8, 5.702], [2.263, 7.018, 7.247], [5.087, 5.309, 12.615], [5.305, 1.651, 14.571], [6.072, 9.592, 10.927], [3.798, 2.827, 8.492], [10.419, 5.594, 7.742], [8.931, 3.667, 6.211], [3.517, 6.931, 6.244], [5.224, 6.446, 11.461], [4.134, 0.915, 10.24], [3.629, 2.451, 10.065], [6.398, 6.039, 15.693], [2.42, 9.903, 16.587], [2.628, 7.058, 8.827], [5.298, 7.05, 8.068], [6.586, 6.3, 8.66], [1.135, 5.394, 16.525], [7.691, 7.498, 8.725], [8.904, 8.261, 13.224], [1.378, 5.684, 7.064], [0.844, 6.235, 17.881], [1.514, 0.554, 17.362], [8.255, 0.411, 11.999], [9.57, 1.692, 14.335], [4.754, 1.205, 6.55], [3.985, 2.627, 6.887], [6.806, 1.38, 15.123], [9.145, 2.343, 10.143], [5.816, 10.239, 8.521], [1.142, 0.468, 6.333], [8.51, 4.078, 15.734], [9.658, 3.0, 8.772], [3.76, 7.026, 11.107], [2.437, 2.69, 6.339], [1.782, 5.35, 10.867], [10.167, 6.987, 8.519], [9.652, 7.096, 14.138], [4.586, 3.348, 11.056], [6.673, 1.586, 10.291], [7.506, 3.908, 5.425], [1.143, 7.908, 10.593], [5.652, 0.349, 10.024], [3.308, 9.922, 7.643], [0.781, 7.2, 14.171], [5.055, 7.336, 6.48], [0.188, 0.708, 14.952], [0.254, 8.48, 9.322], [6.191, 5.989, 10.241], [7.876, 3.0, 12.326], [9.453, 9.171, 9.947], [4.4, 3.835, 12.6], [1.452, 8.335, 6.739], [1.031, 9.946, 8.739], [2.313, 6.797, 10.391], [2.123, 2.758, 10.612], [5.306, 8.948, 6.257], [1.438, 0.25, 14.006], [6.059, 7.477, 12.4], [5.923, 6.235, 5.615], [10.247, 4.506, 8.925], [1.723, 9.815, 7.317], [6.281, 4.722, 6.186], [6.855, 5.044, 7.675], [4.933, 3.802, 6.258], [8.547, 2.899, 7.594], [9.44, 5.187, 6.521], [0.447, 2.175, 8.187], [0.943, 2.064, 6.618], [4.836, 10.209, 7.215], [1.663, 3.927, 11.682], [8.007, 1.825, 11.198], [4.209, 5.208, 20.847], [9.594, 8.711, 17.341], [0.585, 6.515, 24.512], [0.58, 8.956, 24.573], [9.334, 2.569, 24.15], [2.33, 6.564, 22.553], [4.08, 6.514, 24.51], [2.331, 1.316, 22.569], [2.33, 7.81, 24.142], [4.806, 5.199, 16.842], [2.81, 3.94, 12.86], [9.331, 9.289, 22.76], [2.381, 9.584, 19.558], [5.833, 2.568, 24.151], [4.301, 0.267, 20.98], [5.978, 1.666, 20.583], [9.392, 2.089, 19.099], [2.837, 4.21, 19.711], [5.828, 6.568, 22.552], [0.288, 10.373, 18.123], [0.584, 5.151, 23.035], [2.331, 4.034, 22.754], [7.582, 8.957, 24.575], [0.582, 3.713, 24.57], [9.638, 8.654, 19.542], [9.331, 7.812, 24.143], [3.882, 5.66, 14.991], [2.552, 1.393, 18.254], [7.417, 2.899, 20.952], [8.273, 4.243, 18.337], [6.341, 1.485, 18.549], [9.179, 6.914, 20.478], [4.082, 10.403, 23.051], [0.59, 0.246, 20.969], [9.334, 6.564, 22.556], [9.005, 3.747, 20.197], [7.583, 10.404, 23.053], [5.833, 4.039, 22.756], [7.583, 1.271, 24.528], [2.332, 2.566, 24.151], [0.582, 10.403, 23.052], [9.335, 4.035, 22.752], [7.585, 5.151, 23.032], [0.585, 1.269, 24.528], [4.08, 8.955, 24.571], [9.482, 0.226, 19.828], [4.083, 1.269, 24.527], [3.649, 6.92, 17.133], [6.11, 5.735, 18.328], [4.808, 0.424, 13.612], [4.77, 10.048, 17.828], [5.833, 9.293, 22.764], [7.585, 3.714, 24.566], [5.832, 1.32, 22.569], [5.831, 7.811, 24.142], [3.542, 3.927, 17.804], [4.531, 2.022, 17.742], [7.527, 0.108, 20.691], [4.081, 5.15, 23.034], [2.331, 9.289, 22.76], [7.31, 7.786, 20.417], [9.332, 1.315, 22.57], [10.347, 5.21, 20.749], [7.58, 6.516, 24.506], [8.331, 10.337, 17.907], [2.462, 0.946, 20.397], [1.614, 2.852, 20.283], [9.136, 5.681, 13.544], [4.081, 3.712, 24.567], [7.985, 5.852, 17.002], [3.38, 8.662, 18.253], [5.837, 6.359, 20.284], [7.861, 10.095, 14.019], [9.814, 9.906, 15.502], [0.872, 1.506, 16.208], [9.748, 6.384, 18.309], [2.244, 6.737, 15.483], [5.157, 3.037, 13.763], [5.405, 7.202, 14.351], [0.28, 3.672, 12.43], [4.285, 2.546, 19.811], [7.954, 2.429, 17.107], [3.598, 8.276, 14.546], [7.71, 5.402, 20.8], [6.603, 9.314, 18.86], [3.22, 10.241, 14.696], [1.805, 5.814, 19.077], [7.784, 8.374, 10.79], [6.446, 8.791, 14.852], [1.142, 7.784, 17.33], [9.17, 3.696, 13.643], [9.189, 7.162, 15.742], [7.718, 7.848, 17.623], [4.851, 7.934, 19.495], [4.126, 1.46, 15.727], [5.823, 3.331, 16.79]]}, "structure_after_r2SCAN": {"cell_angstrom": [10.5, 10.5, 30.0], "elements": "O Si O Si O O Si Si O Si O Si O O O O Si O O O O Si Si O O O Si O O O O O Si O O O O Si O O O O Si O O Si Si Si O O O Si O O Si O O O O O O Si Si O O O O O Si Si Si Si O Hf O O Hf O O O Hf Hf O O O Hf O Hf O Hf O O Hf O O O O Hf O O O O O Hf Hf O O Hf Hf O O Hf Hf O Hf O O Hf O O O O O O O O Hf O Hf O Hf O O O O O O Hf O O O Hf Hf Hf Ce O O O Zr O Zr O O Ce O O Ce Zr O Ce O O Zr O O O O O", "tags": "001110000111110001010111100110010101011101101011111100110110000000000011112222222112121111212222121111112121222222222121111222211122121211112111111111111111111111111111", "positions_angstrom": [[10.264, 2.8, 5.702], [2.263, 7.018, 7.247], [5.046, 5.364, 12.539], [5.346, 1.712, 14.422], [6.044, 9.611, 10.924], [3.798, 2.827, 8.492], [10.419, 5.594, 7.742], [8.931, 3.667, 6.211], [3.517, 6.931, 6.244], [5.219, 6.474, 11.387], [4.103, 0.914, 10.233], [3.612, 2.454, 10.053], [6.429, 6.133, 15.487], [2.42, 10.042, 16.327], [2.628, 7.058, 8.827], [5.298, 7.05, 8.068], [6.586, 6.3, 8.66], [1.156, 5.52, 16.312], [7.691, 7.498, 8.725], [8.896, 8.348, 13.027], [1.378, 5.684, 7.064], [0.878, 6.38, 17.657], [1.534, 0.7, 17.11], [8.228, 0.411, 11.907], [9.535, 1.753, 14.13], [4.754, 1.205, 6.55], [3.985, 2.627, 6.887], [6.831, 1.421, 15.01], [9.146, 2.329, 10.127], [5.816, 10.239, 8.521], [1.142, 0.468, 6.333], [8.541, 4.168, 15.552], [9.658, 3.0, 8.772], [3.775, 7.116, 11.071], [2.437, 2.69, 6.339], [1.837, 5.375, 10.874], [10.167, 6.987, 8.519], [9.66, 7.171, 13.921], [4.58, 3.367, 11.01], [6.643, 1.603, 10.234], [7.506, 3.908, 5.425], [1.13, 7.926, 10.586], [5.621, 0.361, 10.013], [3.308, 9.922, 7.643], [0.788, 7.249, 13.903], [5.055, 7.336, 6.48], [0.217, 0.828, 14.71], [0.25, 8.488, 9.307], [6.165, 5.932, 10.199], [7.814, 3.024, 12.246], [9.439, 9.197, 9.887], [4.402, 3.876, 12.541], [1.452, 8.335, 6.739], [1.031, 9.946, 8.739], [2.317, 6.832, 10.391], [2.108, 2.77, 10.588], [5.306, 8.948, 6.257], [1.444, 0.365, 13.746], [6.114, 7.487, 12.288], [5.923, 6.235, 5.615], [10.247, 4.506, 8.925], [1.723, 9.815, 7.317], [6.281, 4.722, 6.186], [6.855, 5.044, 7.675], [4.933, 3.802, 6.258], [8.547, 2.899, 7.594], [9.44, 5.187, 6.521], [0.447, 2.175, 8.187], [0.943, 2.064, 6.618], [4.836, 10.209, 7.215], [1.677, 3.941, 11.659], [7.971, 1.84, 11.142], [4.23, 5.399, 20.601], [9.64, 8.835, 17.133], [0.589, 6.752, 24.265], [0.584, 9.194, 24.326], [9.338, 2.806, 23.903], [2.335, 6.801, 22.306], [4.084, 6.751, 24.263], [2.336, 1.554, 22.322], [2.335, 8.047, 23.895], [4.822, 5.326, 16.648], [2.818, 3.902, 12.842], [9.335, 9.526, 22.513], [2.381, 9.751, 19.307], [5.838, 2.806, 23.904], [4.309, 0.471, 20.723], [5.98, 1.845, 20.346], [9.376, 2.242, 18.891], [2.858, 4.378, 19.488], [5.832, 6.805, 22.305], [0.296, 10.545, 17.875], [0.588, 5.389, 22.788], [2.336, 4.272, 22.506], [7.587, 9.194, 24.328], [0.586, 3.951, 24.322], [9.673, 8.818, 19.295], [9.336, 8.05, 23.896], [3.886, 5.754, 14.804], [2.559, 1.547, 18.006], [7.41, 3.091, 20.704], [8.314, 4.391, 18.141], [6.338, 1.587, 18.315], [9.195, 7.096, 20.249], [4.086, 10.64, 22.804], [0.585, 0.443, 20.72], [9.339, 6.802, 22.309], [9.042, 3.908, 20.028], [7.587, 10.642, 22.806], [5.838, 4.276, 22.509], [7.587, 1.509, 24.281], [2.336, 2.804, 23.904], [0.586, 10.641, 22.805], [9.34, 4.272, 22.504], [7.589, 5.388, 22.785], [0.589, 1.507, 24.281], [4.084, 9.192, 24.324], [9.477, 0.371, 19.605], [4.087, 1.506, 24.28], [3.719, 7.083, 16.864], [6.144, 5.881, 18.113], [4.862, 0.525, 13.417], [4.758, 10.187, 17.593], [5.837, 9.53, 22.516], [7.59, 3.951, 24.319], [5.837, 1.558, 22.322], [5.835, 8.048, 23.895], [3.537, 4.079, 17.569], [4.53, 2.165, 17.518], [7.527, 0.286, 20.447], [4.086, 5.388, 22.787], [2.335, 9.527, 22.513], [7.325, 7.971, 20.148], [9.337, 1.553, 22.323], [10.384, 5.408, 20.507], [7.584, 6.754, 24.259], [8.347, 10.488, 17.65], [2.453, 1.108, 20.153], [1.608, 3.021, 20.001], [9.093, 5.779, 13.316], [4.085, 3.949, 24.32], [8.0, 5.988, 16.815], [3.368, 8.799, 18.018], [5.851, 6.539, 20.056], [7.908, 10.181, 13.96], [9.873, 10.008, 15.279], [0.895, 1.649, 15.947], [9.786, 6.548, 18.073], [2.249, 6.841, 15.244], [5.24, 3.132, 13.679], [5.396, 7.296, 14.211], [0.274, 3.726, 12.374], [4.309, 2.742, 19.563], [7.978, 2.542, 16.979], [3.586, 8.376, 14.305], [7.744, 5.588, 20.56], [6.593, 9.479, 18.596], [3.223, 10.336, 14.436], [1.873, 6.012, 18.84], [7.784, 8.426, 10.763], [6.43, 8.9, 14.711], [1.184, 7.921, 17.084], [9.124, 3.792, 13.519], [9.219, 7.28, 15.515], [7.763, 7.984, 17.388], [4.852, 8.08, 19.236], [4.142, 1.532, 15.535], [5.848, 3.456, 16.593]]}, "run_times": ["melt and quench of 2 cells with the learned potential PET-MAD, 64 runs (168 atoms): 3,961 to 6,236 s each on 4 vCPUs (AMD EPYC, Intel Xeon).", "r²SCAN relaxation, 126 runs (168 atoms): 419 to 7,261 s each on 16 vCPUs (AMD EPYC, Intel Xeon).", "HSE06 single point, 4 runs (168 atoms): 572 to 2,660 s each on 16 vCPUs (AMD EPYC, Intel Xeon).", "r²SCAN relaxation, with no result as it passed its time limit: 21,604 s on 16 vCPUs (AMD EPYC)."]}